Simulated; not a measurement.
{"formula": "Zr5Sb3", "space_group": "P6_3/mcm", "property": "magnetic ordering temperature, exchange couplings and magnons", "method": {"name": "r²SCAN linear response, with a classical Monte Carlo", "program": "The DFT code and UppASD 6.0.2"}, "notes": ["The spins are turned slightly, with all the electrons free to relax, and the energy is mapped on E = −Σ J e·e over pairs of unit vectors, so a positive J favours parallel spins.", "The Curie–Weiss temperature is much rougher than an ordering temperature, and can have the wrong sign where couplings compete.", "A coupling's neighbours are the number of such pairs that an atom of its first site has, on average.", "An element's sites are numbered as they come in the structure.", "The values leave out spin–orbit coupling.", "The remaining notes are on the crystal's structure and ground state.", "A real form can lie above another if it is made at high pressure or temperature. DFT can also misrank two forms, as r²SCAN puts rutile above anatase, and hcp Co above bcc."], "caution": "Some of these results are doubtful; see the notes after them.", "values": {"curie_temperature_K": 85, "mean_field_temperature_K": 114, "curie_weiss_temperature_K": 114, "model_keeps_the_order": true, "magnon_bandwidth_meV": 188, "mean_spins_with_what_they_induce_μB": {"Zr2": 0.44}, "chief_couplings": [{"pair": "Zr2–Zr2", "distance_Å": 3.61, "neighbours": 4, "J_meV": 1.67}, {"pair": "Zr2–Zr2", "distance_Å": 3.76, "neighbours": 2, "J_meV": 2.91}, {"pair": "Zr2–Zr2", "distance_Å": 5.07, "neighbours": 2, "J_meV": 1.2}, {"pair": "Zr2–Zr2", "distance_Å": 5.21, "neighbours": 2, "J_meV": 4.42}, {"pair": "Zr2–Zr2", "distance_Å": 5.77, "neighbours": 2, "J_meV": 0.68}, {"pair": "Zr2–Zr2", "distance_Å": 6.89, "neighbours": 4, "J_meV": 0.63}]}, "structure": {"cell": {"a": 8.499, "c": 5.773}, "sites": [["Zr", "4d", "1/3", "2/3", 0], ["Zr", "6g", 0.2551, 0, 0.25], ["Sb", "6g", 0.6138, 0, 0.25]], "relaxed_in": "r²SCAN", "starting_structure": "a calculated one from the Materials Project"}, "ground_state": {"method": "r²SCAN", "program": "dft", "energy_above_hull_meV_per_atom": 21, "magnetic_order": "ferromagnetic", "kind_of_order_is_decided_in_this_method": false}, "notes_on_the_results": {"notes": ["No d or f shell in it has a moment of over 0.25 μB, so the model takes the atoms with the largest moments for its spins. Such moments needn't act as rigid spins, so its temperatures may be far off.", "In this calculation it is a metal.", "All of one atom's couplings add up to: Zr2 +29.5 meV. The model fades them out between 12 and 24 Å, and each sum is of the faded ones, though the chief couplings are given whole.", "In the model this order is stable against every small turn, so no spiral, canting or other order lies lower.", "Moments this small change their size as they turn, which the model leaves out, so the temperatures may be wrong by a factor of two or more.", "The magnons are from linear spin-wave theory without anisotropy, and the stiffness D of ħω = Dq² is 578 meV Å², the geometric mean of three principal values that run from 430 to 1000. That is an exchange stiffness A of 1.7 pJ/m. But the long waves depend too much on distant couplings for that to be given as a value. The higher magnons would be broadened by the electrons' spin flips. The model holds these small moments at a fixed size, so its magnons may be far off.", "The response is on a k-mesh of 324 points, with a smearing of 0.1 eV.", "A metal's distant couplings converge slowly. In our test on 142 metals of up to 16 atoms, by the force theorem, a k-mesh 1.5 times as fine, with the couplings faded out by 36 Å, changed the mean-field temperature by a median 1%. It changed those stiffnesses and magnon speeds that we would give as values by a median 3%, and one in ten by over 14%, and it reversed the order's stability against small turns in 9 of the metals.", "The remaining notes are on the crystal's structure and ground state.", "Another structure of this formula, one from the Materials Project in space group Pnma, lies 9 meV per atom below the crystal.", "The magnetic order is undecided, since the lowest states are too close to rank with confidence. DFT often gives a metal weak moments that the real one lacks, so this one's may not be real."]}, "run_times": {"this_property": ["r²SCAN single point (16 atoms, 80 k-points, spin-polarised, light settings): 17 s on 4 vCPUs (AMD EPYC).", "r²SCAN single point with exchange couplings (16 atoms, 324 k-points, spin-polarised): 19 min on 16 vCPUs (Intel Xeon).", "UppASD, classical Heisenberg Monte Carlo temperature scan with the model's ground state and spin waves (6 spins and 2,904 couplings per cell, supercells of some thousands of spins): 5.7 min on 2 vCPUs (AMD EPYC).", "Together these used 5.2 vCPU-hours."]}}